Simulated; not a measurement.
{"formula": "C7H4AsF7N4S3", "space_group": "P-1", "property": "spin–orbit splittings at the band edges", "method": {"name": "r²SCAN with spin–orbit coupling", "program": "dft", "known_error": "In our tests on 11 semiconductors with no atom heavier than tellurium, r²SCAN's split-off energies were typically 5% under the measured ones (in Carrier and Wei, arXiv:cond-mat/0403409), while its gaps are usually too narrow, and its spin splittings have had only one test against measurement (Sakano et al., arXiv:1205.3005)."}, "notes": ["The bands, and so the gap, were made self-consistent with spin–orbit coupling, with no atom moved.", "The crystal has an inversion, which with time reversal keeps every level twofold, so no band's spins are split.", "Coordinates of k are in the reciprocal axes of the conventional cell."], "caution": "The crystal's structure or ground state is in some doubt; see the notes after the results.", "structure": {"cell": {"a": 6.479, "b": 7.763, "c": 14.134, "alpha": 81.27, "beta": 84.83, "gamma": 67.06}, "sites": [["C", "2i", -0.0029, 0.2491, 0.0485], ["C", "2i", 0.0175, 0.7675, 0.0465], ["C", "2i", 0.1592, 0.2309, 0.8898], ["C", "2i", 0.186, 0.2599, 0.0834], ["C", "2i", 0.2092, 0.2684, 0.185], ["C", "2i", 0.3484, 0.2451, 0.9218], ["C", "2i", 0.3621, 0.257, 0.0175], ["H", "2i", 0.1486, 0.2181, 0.8153], ["H", "2i", 0.1647, 0.7808, 0.0697], ["H", "2i", 0.485, 0.2449, 0.8718], ["H", "2i", 0.5096, 0.2649, 0.0436], ["As", "2i", 0.2506, 0.7747, 0.3288], ["N", "2i", 0.0232, 0.3467, 0.2364], ["N", "2i", 0.0684, 0.3498, 0.4268], ["N", "2i", 0.4189, 0.1978, 0.2135], ["N", "2i", 0.4877, 0.8201, 0.5995], ["S", "2i", 0.0759, 0.6022, 0.6637], ["S", "2i", 0.3057, 0.2617, 0.4705], ["S", "2i", 0.415, 0.8542, 0.7066], ["F", "2i", 0.0167, 0.2247, 0.6429], ["F", "2i", 0.1567, 0.9089, 0.2196], ["F", "2i", 0.175, 0.7531, 0.8915], ["F", "2i", 0.1803, 0.9806, 0.3809], ["F", "2i", 0.3207, 0.5689, 0.2757], ["F", "2i", 0.3455, 0.6404, 0.4373], ["F", "2i", 0.4828, 0.225, 0.7005]], "relaxed_in": "r²SCAN+rVV10", "starting_structure": "a measured one from the Crystallography Open Database"}, "values": {"r²SCAN_gap_without_the_coupling_eV": 1.8, "r²SCAN_gap_with_the_coupling_eV": 1.8, "valence_top_at": "zone-boundary point k = (0, 0.5, 0)", "conduction_bottom_at": "Γ", "valence_spin_splitting_meV": 0, "valence_spin_splitting_coefficient_α_eV_Å": 0, "conduction_spin_splitting_meV": 0, "conduction_spin_splitting_coefficient_α_eV_Å": 0}, "ground_state": {"method": "r²SCAN+rVV10", "program": "dft", "energy_above_hull_meV_per_atom": 282, "magnetic_order": "none"}, "notes_on_the_results": {"notes": ["Without the coupling, neither edge is a threefold level that lies clear of the other bands, so no split-off energy is given.", "The remaining notes are on the crystal's structure and ground state.", "In our tests on crystals of molecules, so narrow a gap in r²SCAN+rVV10 was typically 25 to 40% narrower than HSE06's, which may itself be too narrow."]}, "run_times": {"this_property": ["r²SCAN single point, 2 runs (52 atoms): 14 s (18 k-points) and 29 s (72 k-points) on 16 vCPUs (Intel Xeon).", "r²SCAN single point with band energies, 2 runs (52 atoms, 18 k-points): 16 s (bands at 21 k-points) and 57 s (bands at 81 k-points) on 16 vCPUs (Intel Xeon).", "r²SCAN+SOC single point with band energies (52 atoms, 18 k-points, with a search for the band edges over many further k-points): 70 s on 16 vCPUs (Intel Xeon).", "Together these used 50 vCPU-minutes."]}}